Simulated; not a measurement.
{"series": "WO2* → WO* + O* on tetragonal WSi₂(112)", "what_changes": "the layer that covers the face", "about": "These values are gathered from the members' own records, and the series may have further members that aren't given here. A pair of members is compared in the methods that have both. The methods disagree on it if two put it in opposite orders, each by more than any stated margin, and it's otherwise too close to tell if one is within that margin. Signs are counted likewise. A percentage is null where the mean size is within the margin. Agreement between methods doesn't show that they're right.", "quantities": [{"quantity": "the top above the free molecule, in eV", "methods_and_checks": ["Plane-wave PAW DFT. rev-vdW-DF2 made the structures and vibrations, from starts that learned potentials proposed, and r²SCAN+rVV10, optB88-vdW and RPBE are single points on those structures. optB88-vdW is close kin to rev-vdW-DF2, so their agreement shows little. RPBE has no dispersion, so it binds large fragments too weakly, to the slab and to each other. A star marks what is adsorbed. Energies are electronic, with no zero-point energy unless they say so. PET-MAD ran with D3 dispersion. A covered cell keeps its whole layer, and no barrier to getting through that is counted. Against 15 barriers of small molecules on Ru, Rh, Ir and NiAl, derived from measurements (three are those of functionals that match molecular beams, one of them RPBE), the mean absolute error was 0.41 eV (46% of the mean size) in rev-vdW-DF2, 0.50 (55%) in r²SCAN+rVV10, 0.35 (39%) in optB88-vdW and 0.16 (18%) in RPBE. On average rev-vdW-DF2 put the 7 from the gas 0.56 eV (77%) too low, the 5 splittings on the surface 0.29 eV (31%) too low and the 3 recombinations 0.28 eV (22%) too high. In rev-vdW-DF2, 29 differences between them of over 0.2 eV (0.87 on average) were 58% off, and 86% had the right sign. So rev-vdW-DF2 missed our pass mark (0.2 eV and 25%, with differences under 50% off and 85% right in sign). RPBE met it. Trends between faces are barely tested. No measured case had a halogen, a precursor or a large ligand, or was on Mo or a silicide. That check is of clean faces. Among spectators only two values were checked, water's binding among O on Ru and CO's barrier to burning among O on Rh (with 0.44 of a layer, against the measured 0.5), and the mean absolute error was 0.18 eV (20% of the mean size) in rev-vdW-DF2, 0.33 (37%) in r²SCAN+rVV10, 0.18 (21%) in optB88-vdW and 0.27 (30%) in RPBE. These are too few for a pass."], "members": [{"member": "none", "rev-vdW-DF2": -4.5, "r²SCAN+rVV10": -4.86, "optB88-vdW": -4.42, "RPBE": -3.53}, {"member": "O*, 15 in the cell, or 12.1 a nm²", "note": "On the lowest proposed path DFT found no saddle, and its products relaxed straight back to the reactants. The path may rise further, so the barrier is a lower bound for it. Its own record lists doubts. ", "r²SCAN+rVV10": -3.92, "optB88-vdW": -2.77, "RPBE": -1.58}, {"member": "Si*, 21 in the cell, or 16.9 a nm²", "note": "Its own record lists doubts. ", "rev-vdW-DF2": -4.94, "r²SCAN+rVV10": -5.46, "optB88-vdW": -4.77, "RPBE": -3.67}]}]}